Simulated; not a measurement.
{"formula": "Ba2MgPuO6", "space_group": "Fm-3m", "property": "altermagnetism and spin splitting", "method": {"name": "r²SCAN+U (U = 1 eV on Pu)", "program": "dft", "known_error": "Its classing of a given order agreed with a second analysis for all 137 antiferromagnets in our tests, so it is as sure as the calculated order and structure."}, "notes": ["These values belong to the calculated collinear order, which may well not be the real one, and another order would have others.", "The values leave out spin–orbit coupling.", "The remaining notes are on the crystal's structure and ground state.", "The moments on plutonium are the spins alone, without the orbital moment, which opposes the spin and is usually as large or larger. The real moments on plutonium, and their order, may be quite different, or they may vanish.", "With spin–orbit coupling a gap in r²SCAN+U is usually too narrow, so it needn't be nearer the real one than the gap without.", "r²SCAN+U can choose the wrong magnetic order, or give one to a crystal that really has none."], "caution": "The crystal's structure or ground state is in some doubt; see the notes after the results.", "structure": {"cell": {"a": 8.347}, "sites": [["Ba", "8c", 0.25, 0.25, 0.25], ["Mg", "4a", 0, 0, 0], ["Pu", "4b", 0.5, 0.5, 0.5], ["O", "24e", 0.2527, 0, 0]], "relaxed_in": "r²SCAN+U (U = 1 eV on Pu)", "starting_structure": "a calculated one from the Alexandria database"}, "values": {"is_altermagnet": false, "largest_spin_moment_within_a_sphere_μB": 2.1}, "ground_state": {"method": "r²SCAN+U", "program": "dft", "energy_above_hull_meV_per_atom": 0, "magnetic_order": "antiferromagnetic"}, "notes_on_the_results": {"notes": ["In the calculated order, spins are opposed in 2/3 of the Pu–Pu pairs at 5.90 Å and in none at 8.35 Å. The real crystal's pattern can be another.", "It isn't an altermagnet, since a translation takes one spin's atoms to the other's, which makes the two spins' bands the same at every k-point. None of the orders that were searched is one.", "The remaining notes are on the crystal's structure and ground state.", "An order of the f orbitals strains the crystal by up to 0.4%, which is averaged out in the structure that is given."]}}